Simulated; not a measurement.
{"material": "NbPd3", "structure_type": "space group I4/mmm", "space_group": "I4/mmm (139)", "method": "Plane-wave PAW DFT, on a perfect, fully ordered crystal. r²SCAN, PBEsol and RPBE each relaxed it at 0 K within its space group, and searched its primitive cell for a lower electronic or magnetic state. Each keeps its own lattice. The main method is r²SCAN, whose lattice and moments any further method takes, with no such search. Spin–orbit coupling is left out unless it's named. The linearised Boltzmann equation was solved with harmonic phonons and their couplings from density-functional perturbation theory. It leaves out thermal expansion, anharmonicity, defects, and scattering by other electrons or by spins. A mean resistivity is that of the mean conductivity. A mean free path is the Fermi surface's ρλ over the resistivity, unless it's weighted by the current.", "lab_check": "This method missed its lab check. At room temperature the main method differed from the measured phonon-limited resistivities of 10 compounds by a factor of 1.6 on average (7 too low). Studies of one compound can differ by 70%. It differed from 16 less certain values, most of which include defects' resistance, by a factor of 1.9 on average (15 too low).", "conventional_cell_by_method": {"r²SCAN": {"a_A": 3.9014, "c_A": 8.0256}, "PBEsol": {"a_A": 3.8777, "c_A": 7.9644}, "RPBE": {"a_A": 3.9582, "c_A": 8.135}}, "primitive_cell_in_r²SCAN": {"vectors_A": [[-1.9507, 1.9507, 4.0128], [1.9507, -1.9507, 4.0128], [1.9507, 1.9507, -4.0128]], "fractional_sites": [["Nb", 0.0, 0.0, 0.0], ["Pd", 0.5, 0.5, 0.0], ["Pd", 0.75, 0.25, 0.5], ["Pd", 0.25, 0.75, 0.5]]}, "by_method": {"r²SCAN": {"resistivity_uohm_cm": {"295 K": {"along a": 11.1, "along c": 19.9, "mean": 13.1}, "373 K": {"along a": 14.3, "along c": 25.5, "mean": 16.7}, "673 K": {"along a": 25.8, "along c": 46.7, "mean": 30.3}}, "at_295_K": {"mean_free_path_nm": {"along a": 10.4, "along c": 9.84}, "current_weighted_mean_free_path_nm": {"along a": 12.2, "along c": 12.2}}, "on_the_0_K_Fermi_surface": {"electron_phonon_coupling": 0.255, "transport_coupling": {"along a": 0.249, "along c": 0.238}, "log_mean_phonon_meV": 16.8, "squared_plasma_energy_eV2": {"along a": 24.1, "along c": 13.1}}}, "PBEsol": {"resistivity_uohm_cm": {"295 K": {"along a": 10.7, "along c": 18.0, "mean": 12.4}, "373 K": {"along a": 13.8, "along c": 23.1, "mean": 15.9}, "673 K": {"along a": 25.1, "along c": 42.4, "mean": 29.0}}, "at_295_K": {"mean_free_path_nm": {"along a": 10.8, "along c": 10.2}, "current_weighted_mean_free_path_nm": {"along a": 12.4, "along c": 12.3}}, "on_the_0_K_Fermi_surface": {"electron_phonon_coupling": 0.233, "transport_coupling": {"along a": 0.229, "along c": 0.221}, "log_mean_phonon_meV": 17.7, "squared_plasma_energy_eV2": {"along a": 23.1, "along c": 13.6}}}, "RPBE": {"resistivity_uohm_cm": {"295 K": {"along a": 12.3, "along c": 22.7, "mean": 14.6}, "373 K": {"along a": 15.8, "along c": 29.1, "mean": 18.6}, "673 K": {"along a": 28.3, "along c": 52.7, "mean": 33.5}}, "at_295_K": {"mean_free_path_nm": {"along a": 9.42, "along c": 8.93}, "current_weighted_mean_free_path_nm": {"along a": 11.0, "along c": 11.1}}, "on_the_0_K_Fermi_surface": {"electron_phonon_coupling": 0.253, "transport_coupling": {"along a": 0.249, "along c": 0.239}, "log_mean_phonon_meV": 15.8, "squared_plasma_energy_eV2": {"along a": 21.8, "along c": 11.6}}}, "r²SCAN with spin–orbit coupling": {"resistivity_uohm_cm": {"295 K": {"along a": 11.2, "along c": 19.9, "mean": 13.1}, "373 K": {"along a": 14.4, "along c": 25.6, "mean": 16.8}, "673 K": {"along a": 26.0, "along c": 46.8, "mean": 30.6}}, "at_295_K": {"mean_free_path_nm": {"along a": 10.4, "along c": 9.83}, "current_weighted_mean_free_path_nm": {"along a": 12.1, "along c": 12.2}}, "on_the_0_K_Fermi_surface": {"electron_phonon_coupling": 0.253, "transport_coupling": {"along a": 0.248, "along c": 0.237}, "log_mean_phonon_meV": 16.8, "squared_plasma_energy_eV2": {"along a": 23.8, "along c": 13.0}}}}, "mean_resistivity_at_295_K": {"range_across_methods_as_percent_of_their_mean": 16.0, "over_copper's_in_the_same_functional": {"r²SCAN": 7.87, "PBEsol": 7.65, "RPBE": 7.8, "r²SCAN with spin–orbit coupling": 7.91}}, "convergence_in_r²SCAN_at_295_K": {"meshes": {"electrons": [20, 20, 20], "phonons": [4, 4, 4], "scattering": [16, 16, 16]}, "compared_with": {"electrons": [30, 30, 30], "phonons": [6, 6, 6], "scattering": [24, 24, 24]}, "largest_change_of_the_resistivity_along_an_axis_percent": 0.1}, "run_times": ["r²SCAN relaxation of the crystal, with a search for lower electronic states, in the DFT code (4 atoms): 391 s on 32 vCPUs (AMD EPYC 9755).", "PBEsol relaxation of the crystal, with a search for lower electronic states, in the DFT code (4 atoms): 197 s on 32 vCPUs (Intel Xeon).", "RPBE relaxation of the crystal, with a search for lower electronic states, in the DFT code (4 atoms): 144 s on 32 vCPUs (Intel Xeon).", "r²SCAN phonons and phonon-limited resistivity, in the DFT code, 2 runs (4 atoms): 983 to 2,444 s each on 32 vCPUs (AMD EPYC, Intel Xeon).", "PBEsol phonons and phonon-limited resistivity, in the DFT code, 2 runs (4 atoms): 1,555 to 1,599 s each on 32 vCPUs (AMD EPYC 9755).", "RPBE phonons and phonon-limited resistivity, in the DFT code, 2 runs (4 atoms): 994 to 1,160 s each on 32 vCPUs (AMD EPYC, Intel Xeon).", "r²SCAN with spin–orbit coupling phonons and phonon-limited resistivity, in the DFT code, 2 runs (4 atoms): 7,793 to 8,248 s each on 32 vCPUs (AMD EPYC).", "r²SCAN phonons and phonon-limited resistivity, in the DFT code (4 atoms): 484 s on one H100."]}